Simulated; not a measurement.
{"formula": "Sr2RuGa6", "space_group": "P-3m1", "property": "optical response and colour of a metal", "method": {"name": "r²SCAN", "program": "dft", "known_error": "In our tests on 21 metals, its reflectance near 633 nm missed the measured one by 4 percentage points in the median, but by 19 to 28 in copper, TiN and AuAl₂, and in an earlier test by 38 in VN."}, "notes": ["The spectrum is that of independent particles, without local fields or spin–orbit coupling. The free electrons' damping isn't calculated, but taken as 0.1 eV. The transitions between bands are smeared by 0.1 eV, and their lifetimes, which would smooth peaks and dips, are left out.", "A reflectance is a flat surface's at normal incidence, and the colour is that of its mirror reflection in daylight. They and ε are means over polarisations. The film is free-standing and has that mean ε, and the sunlight is AM1.5G. The sphere is far smaller than the wavelength, and a value for a range is a mean over photon energy.", "The lowest plasmon is taken as the first energy at which ε₁ rises through zero with an ε₂ under 2, or under 5 if that zero is sharp. The strongest peak of energy loss can lie far higher. Over 8 eV ε₁ often grazes zero, so the plasmon can be many eV wide, and another zero could have counted. Its energy hasn't been tested against measurement."], "values": {"unscreened_plasma_energy_of_free_electrons_eV": 3.43, "least_unscreened_plasma_energy_over_polarisations_eV": 3.26, "polarisation_of_plasmon_and_onset": "along c", "lowest_plasmon_eV": 13.38, "interband_onset_eV": null, "reflectance_percent": {"450 nm": 58, "550 nm": 62, "633 nm": 66, "650 nm": 66}, "permittivity_at_633_nm": {"ε1": -11, "ε2": 20}, "interband_ε2": {"0.5 eV": 100, "0.75 eV": 59, "1 eV": 54, "1.25 eV": 49, "1.5 eV": 35, "2 eV": 19, "3 eV": 12, "5 eV": 7.1}, "plasmonic_quality_−ε1/ε2_at_633_nm": 0.52, "colour_CIELAB": {"L*": 83, "a*": 2, "b*": 4, "C*": 4}, "sunlight_absorbed_by_an_opaque_piece_percent": 34, "daylight_through_a_10_nm_film_percent": 25, "width_of_hyperbolic_range_eV": 0.0, "absorption_of_a_small_sphere_in_water_um2_per_um3": {"400 to 700 nm": 17, "700 to 1350 nm": 3.5}, "mean_interband_ε2_from_800_to_2500_nm": 56}, "structure": {"cell": {"a": 6.019, "c": 5.84}, "sites": [["Sr", "2d", "1/3", "2/3", 0.1586], ["Ru", "1a", 0, 0, 0], ["Ga", "6i", 0.1655, 0.8345, 0.6753]], "relaxed_in": "r²SCAN", "starting_structure": "a calculated one from the Alexandria database"}, "ground_state": {"method": "r²SCAN", "program": "dft", "energy_above_hull_meV_per_atom": 147, "magnetic_order": "none"}, "notes_on_the_results": {"notes": ["The free electrons' plasma energy is 3.43 eV (3.3 across c and 3.7 along c). The plasmon is given for light polarised along c, where the crystal conducts best. That polarisation's ε₁ first rises through zero at 0.36 eV, but with an ε₂ of 100 that is too damped to count as a plasmon. The lowest zero that is sharp, or has little loss, is the plasmon at 13.38 eV.", "Up to 8 eV, the mean ε₂ of the transitions between bands has a local peak of 102 at 0.5 eV. For light polarised along c, the ε₂ of the transitions between bands is already over 1 at 0.3 eV, the lowest energy that is looked at, so no onset is given. A clear window, in which it stays under 1 just above the plasmon, is looked for only where the plasmon lies under 5 eV.", "At 633 nm, depending on the polarisation, it reflects 63% across c and 72% along c, a contrast of 9 points.", "The absorption of a small sphere of it in water has no strong, clear peak between 0.5 and 5 eV, but rises to 76 μm² per μm³ by 5 eV. The sphere's plasmon needs ε₁ near −3.5 and a small ε₂.", "From 3.66 eV to 4.22 eV, ε₁ is negative for one polarisation and positive for another, and that is the widest of several such stretches. But to count as hyperbolic it has to be larger in size than ε₂ in both, and no such range is 0.05 eV wide. Within that stretch it comes nearest at 3.96 eV, where ε is −4.1 + 8.6i across c and 2.1 + 8.9i along c."]}, "run_times": {"this_property": ["r²SCAN single point with independent-particle optics (9 atoms, 392 k-points, 126 bands, k·p interpolation between the k-points): 1.8 min on 4 vCPUs (Intel Xeon)."]}}